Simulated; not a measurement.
{"formula": "CdTeO4", "space_group": "P2/c", "property": "band gap", "method": {"name": "HSE06, without phonons or spin–orbit coupling, but for the values that name the coupling", "program": "dft", "known_error": "In our tests on 31 oxides and halides of Zn, Cd, Ga, In, Ge, Sn or Sb, HSE06's gap was nearly always narrower than the measured one, by 0.55 eV on average."}, "notes": ["The change that spin–orbit coupling makes to the gap is from HSE06 made self-consistent with it.", "Coordinates of k are in the reciprocal axes of the conventional cell."], "structure": {"cell": {"a": 5.055, "b": 5.862, "c": 5.186, "beta": 94.43}, "sites": [["Cd", "2e", 0, 0.1726, 0.25], ["Te", "2f", 0.5, 0.6577, 0.25], ["O", "4g", 0.2537, 0.1349, 0.612], ["O", "4g", 0.2969, 0.4044, 0.0555]], "relaxed_in": "r²SCAN", "starting_structure": "a calculated one, made by putting other elements into a structure from the Materials Project or the Crystallography Open Database and relaxing it with the learned potential PET-OMat"}, "values": {"band_gap_eV": 2.32, "gap_type": "indirect", "valence_top_at": "zone-boundary point k = (0.5, 0, 0)", "conduction_bottom_at": "Γ", "least_direct_gap_eV": 2.72, "least_direct_gap_at": "Γ", "band_gap_with_spin_orbit_eV": 2.32, "least_direct_gap_with_spin_orbit_eV": 2.72}, "ground_state": {"method": "r²SCAN", "program": "dft", "energy_above_hull_meV_per_atom": 12, "band_gap_eV": 1.29, "band_gap_with_spin_orbit_eV": 1.29, "magnetic_order": "none"}, "notes_on_the_results": {"notes": ["The remaining notes are on the crystal's structure and ground state.", "The crystal lies 12 meV per atom above another structure of this formula, one built by analogy with a form of CaTeO₄, in space group Pbcn."]}, "run_times": {"this_property": ["HSE06 single point with band energies, 2 runs (12 atoms): 9 s (36 k-points, bands at 1 k-point) and 21 s (112 k-points, bands at 5 k-points) on 16 vCPUs (AMD EPYC).", "HSE06+SOC single point with band energies (12 atoms, 36 k-points, bands at 1 k-point): 59 s on 16 vCPUs (Intel Xeon).", "Together these used 24 vCPU-minutes."]}}